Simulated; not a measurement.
{"formula": "PbCu3V2O8Cl2", "space_group": "Ibam", "property": "magnetic ground state among collinear orders", "method": {"name": "r²SCAN+U (U = 3 eV on Cu and 1 eV on V)", "program": "dft", "known_error": "It can choose the wrong order, or give one to a crystal that really has none, and on three antiferromagnets of divalent Cu in our tests, r²SCAN with a U made the strongest coupling 1.3 to 1.9 times the measured one. Its competing phases and elements may have used any of our builds. Put on one zero, their energies agreed within 0.13 meV per atom in nine of ten, but about one magnetic run in fifty ended in another state."}, "notes": ["The moments are spins alone, and a site's is that within a sphere whose radius is about 0.4 of its atom's shortest bond.", "A label such as Cu1 counts that element's sites, in the structure's order.", "The values with spin–orbit coupling rest on a further run, with no atom moved and the spins started along c. All the others leave it out.", "In our tests on ten oxides and oxychlorides of divalent Cu, the gap in r²SCAN with a U missed measured ones by 0.4 eV on average, and was from 1.0 too narrow to 0.4 too wide.", "Where Cu is beyond divalent, the gap and the moments can be false: r²SCAN with a U gave both to LaCuO₃, whose films are paramagnetic metals (Wang et al., arXiv:2504.07369, 2025)."], "caution": "Some of these results are doubtful; see the notes after them.", "structure": {"cell": {"a": 8.964, "b": 11.103, "c": 9.344}, "sites": [["Pb", "4a", 0, 0, 0.25], ["Cu", "4d", 0.5, 0, 0], ["Cu", "8j", 0.2495, 0.3289, 0], ["V", "8g", 0, 0.2954, 0.25], ["O", "16k", 0.0975, 0.3889, 0.1344], ["O", "16k", 0.1139, 0.2019, 0.3427], ["Cl", "8j", 0.1884, 0.084, 0]], "relaxed_in": "r²SCAN+U (U = 3 eV on Cu and 1 eV on V)", "starting_structure": "a measured one from the Crystallography Open Database"}, "values": {"magnetic_order": "antiferromagnetic", "kind_of_order_is_decided_in_this_method": true, "net_moment_μB_per_formula_unit": 0.0, "site_moments_μB": {"Cu1": [0.7, -0.7], "Cu2": [0.72, -0.72], "O1": [0.1, -0.1], "O2": [0.03, -0.03]}, "with_spin_orbit": {"sizes_of_spin_moments_μB": {"Cu": 0.71}}, "without_it_on_the_same_k_points": {"sizes_of_spin_moments_μB": {"Cu": 0.71}}, "list_of_orders": [{"order": "the ground state's order (spins opposed in none of the Cu1–Cu2 pairs at 2.93 Å, all at 4.29 Å, none of the Cu1–Cu1 pairs at 4.67 Å and all of the Cu2–Cu2 pairs at 5.55 Å)", "energy_meV_per_magnetic_atom": -6.1}, {"order": "spins opposed in none of the Cu1–Cu2 pairs at 2.93 Å, all at 4.29 Å, all of the Cu1–Cu1 pairs at 4.67 Å and all of the Cu2–Cu2 pairs at 5.55 Å", "energy_meV_per_magnetic_atom": -5.8}, {"order": "spins opposed in none of the Cu1–Cu2 pairs at 2.93 Å, none at 4.29 Å, all of the Cu1–Cu1 pairs at 4.67 Å and none of the Cu2–Cu2 pairs at 5.55 Å", "energy_meV_per_magnetic_atom": -4.3}, {"order": "parallel spins", "energy_meV_per_magnetic_atom": 0}]}, "ground_state": {"method": "r²SCAN+U", "program": "dft", "energy_above_hull_meV_per_atom": 0}, "notes_on_the_results": {"notes": ["By their coarse meshes of k-points, the list's energies can be several meV off.", "Learned potentials relaxed some other structures of this formula and put them higher, and DFT didn't calculate them, so one may still be lower.", "Spins are parallel out to 2.93 Å, and opposed in all of the Cu1–Cu2 pairs at 4.29 Å and in none of the Cu1–Cu1 pairs at 4.67 Å. The spins form (010) layers 1.8 to 1.9 Å apart, three up and three down. The pairs that Cl bridges at over 140° are Cu–Cl–Cu at 5.55 Å (158°), all opposed.", "This is the lowest state found from 19 collinear starts. The list's distances and energies, per Cu, are from rougher runs with fewer k-points, on the structure relaxed from parallel spins. With the full k-points, and relaxed only where that promised a gain, this state lies 6.1 meV per Cu below parallel spins. Relaxing this order promised next to no gain, so its structure is the one to which the parallel start relaxed. The list leaves out further states, from −4.2 up.", "The electrons with a U may settle in several states, and this is the lowest that a search found in this cell."]}}